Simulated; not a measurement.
{"formula": "CsLuMnO3", "space_group": "Cmcm", "property": "refractive index and optical absorption", "method": {"name": "r²SCAN+U by independent particles, moved to HSE06's gap, without excitons, local fields, phonons or spin–orbit coupling", "program": "dft", "known_error": "We have no test on magnets, and in our tests on 54 other crystals with direct gaps over 1.2 eV, it missed the refractive index measured below the gap by 3% on average."}, "notes": ["In a magnet one shift for all transitions is crude, and those within an ion's own shell, which colour many such crystals, are missing.", "r²SCAN puts lutetium's filled 4f level too high, so it may form the valence top here or mix into it, where a real crystal's doesn't.", "The onsets share the error of HSE06's gap. In our tests on 44 magnetic insulators of 3d metals, HSE06 missed the measured gap, mostly an edge of absorption, by 0.7 eV on average, and was usually too wide.", "The remaining notes are on the crystal's structure and ground state.", "In our tests on oxides of divalent Mn or Ni, the gap in r²SCAN with a U was mostly too narrow, by up to 1.8 eV.", "r²SCAN+U can choose the wrong magnetic order, or give one to a crystal that really has none."], "caution": "Some of these results are doubtful; see the notes after them.", "structure": {"cell": {"a": 3.498, "b": 14.212, "c": 9.012}, "sites": [["Cs", "4c", 0, 0.3004, 0.25], ["Lu", "4a", 0, 0, 0], ["Mn", "4c", 0, 0.5756, 0.25], ["O", "4c", 0, 0.9865, 0.25], ["O", "8f", 0, 0.4022, 0.5365]], "relaxed_in": "r²SCAN+U (U = 1.7 eV on Mn)", "starting_structure": "a calculated one from the Open Quantum Materials Database"}, "values": {"refractive_index_at_long_wavelengths": 1.88, "electronic_permittivity": 3.55, "refractive_index_at_589_nm": 1.93, "refractive_index_at_589_nm_by_polarisation": {"along a": 1.97, "along b": 1.89, "along c": 1.94}, "birefringence_at_long_wavelengths": 0.067, "birefringence_at_589_nm": 0.076, "abbe_number": 24, "onset_of_direct_absorption_at_1_per_μm_eV": 3.42, "onset_above_band_gap_eV": 0.46, "onset_of_direct_absorption_at_10_per_μm_eV": 5.12, "direct_absorption_at_589_nm_per_μm": 0, "efficiency_of_an_ideal_solar_cell_0.5_μm_thick_by_direct_absorption_percent": 1.5}, "ground_state": {"method": "r²SCAN+U", "program": "dft", "energy_above_hull_meV_per_atom": 54, "magnetic_order": "antiferromagnetic"}, "notes_on_the_results": {"notes": ["Every transition is moved up by 0.75 eV, which makes the least direct gap 3.24 eV, as in HSE06. The band gap in HSE06 is 2.96 eV, and without phonons nothing is absorbed between the two.", "The transition across r²SCAN+U's least direct gap is weak: its Kane energy 2|p|²/m is 0.16 eV, as a mean over polarisations (0.00 along a, 0.47 along b and 0.00 along c). The first transition at that point whose mean Kane energy is 1 eV or more lies 2.78 eV higher.", "Some polarisation reaches 1 per μm at 3.29 eV, and at 3.98 eV all of them do, a spread of 0.69 eV. By axis, it is first reached at 3.42 eV along a, 3.29 eV along b and 3.98 eV along c.", "Up to 10 eV, the mean ε₂, smoothed by 0.1 eV, has peaks of 0.71 at 4.1 eV, 3.4 at 6.6 eV and 3.4 at 8.5 eV.", "Sunlight (AM1.5G) offers 2.1 mA/cm² above the band gap of 2.96 eV, of which a film 500 nm thick on a mirror, with no reflection at its front, absorbs 0.6 by direct transitions. With only the radiative loss of a perfect absorber with that gap, a film's efficiency would be 1.5%.", "The order of its spins splits polarisations that the given structure makes alike, so the spread of the onsets is unsure, and the birefringence may owe something to that order."]}, "run_times": {"this_property": ["HSE06 single point with band energies (24 atoms, 20 k-points, bands at 7 k-points, spin-polarised): 82 s on 16 vCPUs (Intel Xeon).", "r²SCAN+U single point with independent-particle optics (24 atoms, 90 k-points, 262 bands, k·p interpolation between the k-points, spin-polarised): 4.4 min on 16 vCPUs (Intel Xeon).", "r²SCAN+U single point with independent-particle optics (24 atoms, 90 k-points, 1 k-point for the optics, 78 empty bands, spin-polarised): 90 s on 16 vCPUs (Intel Xeon).", "Together these used 1.9 vCPU-hours."]}}